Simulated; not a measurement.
{"formula": "Sr2Ag5Ga3", "space_group": "P-4m2", "property": "plasma frequency and Fermi velocity", "method": {"name": "r²SCAN", "program": "The DFT code and BoltzTraP2 26.3.1", "known_error": "In our tests on 28 metals, its plasma frequencies missed the measured ones by 13% in the median and were mostly too high, most of all in the magnets Fe and FeSn, at 1.7 and 2.6 times the measured."}, "notes": ["BoltzTraP2 interpolated the bands from 594 irreducible k-points. The sums over the Fermi surface are at 300 K, without spin–orbit coupling. The plasma frequency is Drude's, unscreened. All electrons are taken to have one mean free path λ, which isn't calculated. Correlations that make electrons heavier are left out."], "structure": {"cell": {"a": 4.378, "c": 11.539}, "sites": [["Sr", "2g", 0, 0.5, 0.2597], ["Ag", "1a", 0, 0, 0], ["Ag", "1b", 0.5, 0.5, 0], ["Ag", "1c", 0.5, 0.5, 0.5], ["Ag", "2g", 0, 0.5, 0.8514], ["Ga", "1d", 0, 0, 0.5], ["Ga", "2g", 0, 0.5, 0.6274]], "relaxed_in": "r²SCAN", "starting_structure": "a calculated one from the Alexandria database"}, "values": {"plasma_frequency_eV": 4.41, "rms_fermi_velocity_1e5_m_per_s": 7.71, "resistivity_times_mean_free_path_1e-16_ohm_m2": 20.5, "lowest_plasma_frequency_eV": 3.16, "highest_plasma_frequency_eV": 4.91, "resistivity_times_mean_free_path_along_best_axis_1e-16_ohm_m2": 16.7, "resistivity_times_mean_free_path_along_worst_axis_1e-16_ohm_m2": 37.0}, "ground_state": {"method": "r²SCAN", "program": "dft", "energy_above_hull_meV_per_atom": 35, "magnetic_order": "none"}, "notes_on_the_results": {"notes": ["The plasma frequency is 4.91 eV in the ab plane and 3.16 along c, with a root mean square of 4.41. On their own k-mesh, these sums have 0.28 states per eV and atom at the Fermi level.", "The resistivity times λ is 16.7 × 10⁻¹⁶ Ω m² in the ab plane and 37.0 along c, with a harmonic mean of 20.5."]}, "run_times": {"this_property": ["r²SCAN single point with band energies (10 atoms, 196 k-points, bands at 45 k-points): 24 s on 4 vCPUs (AMD EPYC).", "r²SCAN single point with band energies, 6 runs (10 atoms, 196 k-points): from 16 s (bands at 105 k-points) to 42 s (bands at 320 k-points) on 16 vCPUs (AMD EPYC), summing to 3.2 min.", "BoltzTraP2, band interpolation and Boltzmann transport, 4 runs (10 atoms, 8 bands): from 6 s (45 irreducible k-points) to 12 s (594 irreducible k-points) on 4 vCPUs (AMD EPYC), summing to 36 s.", "Together these used 55 vCPU-minutes."]}}